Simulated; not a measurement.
{"fragment": "SiCH3", "formula": "SiCH3", "covered_by": "N*, 8 in the cell, or 6.8 a nm²", "face": "CoSi(100)", "about": "Part of a network of reactions for the thermal atomic layer deposition of CoSi on itself. The slab was cut from the crystal at rev-vdW-DF2's lattice (a = 4.419 Å), and is 7.5 Å thick, with its lowest 50% of atoms held and Co and Si outermost. In rev-vdW-DF2 it had the lowest surface energy, by only 1 to 3%, of 29 endings of 6 low-index faces that aren't polar, each in its smallest cell, at chemical potentials midway between those of the film's equilibria with its two neighbouring solids. In rev-vdW-DF2's tests of this slab with Cl, CO and an adatom, a finer k-mesh than the energies' moved an energy of adsorption by up to 0.008 eV (0.5%), a wider cell (where the site was the same) by 0.005 eV (0.3%), and more held layers by 0.01 eV (0.7%), where the percentages are of those energies' mean size. The clean slab has no moment in rev-vdW-DF2, but r²SCAN+rVV10 has a magnetic state that is 20 meV an atom lower, which isn't used.", "method": "Plane-wave PAW DFT in our DFT code. rev-vdW-DF2 made the structures and vibrations, from starts that learned potentials proposed, and r²SCAN+rVV10, optB88-vdW and RPBE are single points on those structures. optB88-vdW is close kin to rev-vdW-DF2, so their agreement shows little. RPBE has no dispersion, so it binds large fragments too weakly, to the slab and to each other. A star marks what is adsorbed. Energies are electronic, with no zero-point energy unless they say so. PET-MAD ran with D3 dispersion. The slab is Co48Si48, with its lowest 48 atoms held, in a cell of 1.17 nm² by 25 Å, with a dipole correction. Its k-mesh is 2×2 shifted for structures and 3×3 for energies, which are extrapolated from a Gaussian smearing of 0.2 eV. Each energy had a search for lower electronic states. rev-vdW-DF2's also tested for a magnet, and the other methods have spin only where it found one. In a bond or a structure the slab's atoms are marked (s) and the layer's (l), and z is from the slab's highest atom under the layer alone. Atoms count as bonded within 1.22 times the sum of their covalent radii plus 0.1 Å, and hollows of different stacking aren't told apart. Wavenumbers are with the slab held still, so by the reduced mass the stretch of a bond to one of its atoms is too low, by up to about half where that atom is much the lighter. The layer is held still too, so the stretch of a heavy atom's bond to one of its light atoms can be several times too low. The layer's copies are spectators, and whatever the equation names is added to them. Every structure has that same count, which stay whole on the slab but are arranged anew, and its energy is taken against the layer alone, as its own search arranged it, which needn't be the lowest way. What is added can squeeze the spectators into the rest of a small cell, which can cost more than on a wide face at this coverage. Only a metal atom that is added, bare or in a complex, may bond to spectators, and not if one of its ligands is their like. Any other bond to one counts as another species, and so as another step. Whether such a layer would form, or last at a process's temperature, isn't tested here.", "the_layer_alone_in_rev-vdW-DF2": {"copies_by_their_bonds": {"N to 2 Co and 2 Si": 5, "N to 1 Co and 2 Si": 3}, "it_rebuilds_the_face": "It moves atoms of the slab by up to about 1.4 Å."}, "known_errors": ["Against 9 binding energies of H, O and small molecules on Ru, Rh and Ir, derived from measurements, the mean absolute error was 0.33 eV (29% of the mean size) in rev-vdW-DF2, 0.49 (43%) in r²SCAN+rVV10, 0.33 (29%) in optB88-vdW and 0.29 (25%) in RPBE. In rev-vdW-DF2, all of them were too strong. RPBE's error is mostly that of NH₃ and two alkanes, which it binds too weakly or not at all. In rev-vdW-DF2, 7 differences between them of over 0.2 eV (0.61 on average) were 25% off, and 100% had the right sign. So rev-vdW-DF2 missed our pass mark (0.2 eV and 25%, with differences under 50% off and 85% right in sign). Trends between faces are barely tested. No measured case had a halogen, a precursor or a large ligand, or was on Mo or a compound.", "That check is of clean faces. Among spectators only two values were checked, water's binding among O on Ru and CO's barrier to burning among O on Rh (with 0.44 of a layer, against the measured 0.5), and the mean absolute error was 0.18 eV (20% of the mean size) in rev-vdW-DF2, 0.33 (37%) in r²SCAN+rVV10, 0.18 (21%) in optB88-vdW and 0.27 (30%) in RPBE. These are too few for a pass.", "A lower arrangement may exist. A fragment that is no step's reactant has seldom had such a start.", "Of 161 random states and tops on covered faces, a search twice as long from another seed found one lower by over 0.1 eV for 29 (18%), by 1.12 eV at most, and only a higher one for 25. It found one for 1 of the 2 that had none.", "In 14 random cases with no spin in the narrower cells, VASP's r²SCAN+rVV10 gave the saddles' heights over their two ends within 0.008 eV of this program's on average (1.0% of their mean size), and 0.04 eV at worst."], "search": "The learned potential PET-MAD relaxed 124 starts, and then 64 changes to the lowest. Some were set aside, as it bonded to a spectator (50 starts); one of the slab's atoms left its site (1 start). Another learned potential relaxed the lowest again. DFT relaxed 6 of the proposed structures. The given state is from one that was taken from the path of a step.", "reaction": "CH4(g) + SiH4(g) → SiCH3* + 2.5 H2(g)", "its_energy_eV": {"covered": {"rev-vdW-DF2": -0.47, "r²SCAN+rVV10": -0.54, "optB88-vdW": -0.32, "RPBE": 0.08, "range": "0.62 eV, 176% of their mean size (0.22 eV without RPBE)", "signs": "differ, but only by RPBE's"}, "clean": {"rev-vdW-DF2": -0.34, "r²SCAN+rVV10": -0.42, "optB88-vdW": -0.18, "RPBE": 0.21}}, "rise_from_the_clean_face_eV": {"rev-vdW-DF2": -0.13, "r²SCAN+rVV10": -0.12, "optB88-vdW": -0.14, "RPBE": -0.13, "range": "0.02 eV, 15% of their mean size (0.02 eV without RPBE)", "signs": "agree"}, "in_rev-vdW-DF2": {"bonded": "Si to 3 Co and 2 Si", "bonded_on_the_clean_face": "Si to 2 Co and 2 Si", "bonds_to_the_slab_Å": {"Si5–Co(s)": [2.34, 2.34, 2.34], "Si5–Si(s)": [2.44, 2.67]}, "own_bonds_Å": {"C1–H2": 1.1, "C1–H3": 1.1, "C1–H4": 1.1, "C1–Si5": 1.88}, "bader_charge_e": 0.46, "bader_charges_e": {"C1": -0.71, "H2": 0.05, "H3": 0.04, "H4": 0.04, "Si5": 1.04}, "work_function_eV": {"the_layer_alone": 5.34, "with_it": 4.99}, "wavenumbers_cm-1": "75 95 107 195 223 264 688 734 748 1216 1385 1390 2938 3021 3034", "to_the_nearest_spectators_Å": ["Si5–N(l) 3.47", "Si5–N(l) 4.04", "Si5–N(l) 4.28"], "structure_Å": "C1 0.00 0.00 2.65; H2 -1.00 -0.43 2.81; H3 0.04 1.03 3.04; H4 0.73 -0.61 3.20; Si5 0.43 -0.07 0.82; Co(s) -0.57 0.65 -1.16; Si(s) 1.40 -0.67 -1.33; Si(s) 0.42 2.45 -0.09; Co(s) -0.16 -1.92 -0.47; Co(s) 2.09 1.13 -0.31; N(l) -2.12 -2.33 0.20; N(l) 2.22 -3.68 0.59; N(l) 4.47 -1.47 0.84"}, "doubts": ["Some of these results are doubtful; see the notes after them."], "notes_on_the_results": {"doubts": ["SiCH3*, with the layer, moves an atom of the slab by about 1.7 Å, so it doesn't simply lie on the face as that was cut.", "The layer alone has a moment, but r²SCAN+rVV10 would make the whole slab a magnet. So that method ran without spin, and its energy includes rev-vdW-DF2's change with spin, of -0.05 eV."]}, "run_times": ["a search for a fragment's layers with the learned potential PET-MAD (114 atoms): 4,236 s on 16 vCPUs (AMD EPYC).", "anneals by molecular dynamics, and relaxations with a learned potential, and not DFT (104 atoms): 116 s on one shared H100.", "relaxations with a learned potential, and not DFT, 2 runs (104 to 109 atoms): 1 to 2 s each on one shared H100.", "rev-vdW-DF2 relaxation of a slab in our DFT code, 9 runs (104 to 109 atoms): 28 to 437 s each on 16 vCPUs (AMD EPYC, Intel Xeon).", "rev-vdW-DF2 single point on a slab in our DFT code, with a search for lower electronic states, 7 runs (104 to 109 atoms): 44 to 2,982 s each on 16 vCPUs (AMD EPYC, Intel Xeon).", "a search for a fragment's poses with the learned potential PET-MAD (101 atoms): 264 s on 16 vCPUs (AMD EPYC).", "a search for a fragment's poses among spectators with the learned potential PET-MAD (109 atoms): 773 s on 16 vCPUs (AMD EPYC).", "r²SCAN+rVV10 single point on a slab in our DFT code, with a search for lower electronic states, 3 runs (104 to 109 atoms): 163 to 164 s each on 16 vCPUs (AMD EPYC).", "optB88-vdW single point on a slab in our DFT code, with a search for lower electronic states (104 atoms): 798 s on 32 vCPUs (Intel Xeon).", "RPBE single point on a slab in our DFT code, with a search for lower electronic states (104 atoms): 512 s on 32 vCPUs (AMD EPYC).", "rev-vdW-DF2 force constants of an adsorbate by finite differences in our DFT code (109 atoms): 774 s on 16 vCPUs (AMD EPYC).", "optB88-vdW single point on a slab in our DFT code, with a search for lower electronic states, 2 runs (104 to 109 atoms): 47 to 72 s each on 16 vCPUs (AMD EPYC).", "RPBE single point on a slab in our DFT code, with a search for lower electronic states, 2 runs (104 to 109 atoms): 47 to 48 s each on 16 vCPUs (AMD EPYC)."]}